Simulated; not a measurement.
{"material": "amorphous SiO₂", "defect": "interstitial Ca", "method": "These results are calculated by density functional theory, in the hybrid HSE06 unless a key names another functional. The film is modelled by 6 periodic cells, with no surface, which were chosen from 12 for a low energy, a wide gap and few dangling bonds. First the learned potential PET-MAD-S 1.6 quenched them from the melt at about 80 K/ps, with springs to keep hot anions from pairing. r²SCAN then aged each by keeping whichever of over 100 local disturbances lowered it, and r²SCAN+rVV10 relaxed it to zero stress. Plain r²SCAN then relaxed its atoms once more. Each site is a random hollow of a cell. The film only relaxes about the defect, and isn't melted or annealed with it, so an impurity that was there during growth may be bonded otherwise. The search can move the defect by a bond or more, and to another place at each charge. Our plane-wave PAW DFT code relaxed each charge at fixed volume and spin, first in r²SCAN (500 eV) from distorted starts and from the neighbouring charges' structures, and then in HSE06 (450 eV) from the best of those, at the k-point (¼, ¼, ¼), with Γ too for the band edges. Spin–orbit coupling and zero-point motion are left out. Charged cells have Kumagai and Oba's correction, and vertical levels that of Gake et al., both in our own code, with the film's dielectric constants from perturbation theory in r²SCAN, at Γ in one to three of its cells.", "known_error": "In our tests, mostly on vacancies, H and main-group guests in oxides and nitrides, a site's thermodynamic level in HSE06 moved by 0.05 eV in VASP at the same structures (root mean square), by 0.2 in a cell four times as large, and by 0.2 with 60% more starts, which moved a mean of six sites by 0.1. Most hardly moved, and a few by 1 eV or more. Those starts moved HSE06's vertical levels by 0.4 eV, and formation energies in both HSE06 and r²SCAN by 0.2, apart from two sites in Si₃N₄. Where we compared them, HSE06's gaps of such cells lay from about 1.5 eV under measured ones (SiO₂ and AlN) to about 1 over (Nb₂O₅), so whether a level near an edge is in a real film's gap isn't settled.", "check_against_measurements": "In HSE06, eleven vertical levels in amorphous oxides were 0.9 eV from measured absorption, photoemission and detrapping energies (root mean square), which misses our bar of 0.6, though an absorption also has the attraction that these leave out. The error in a change was 1.2 eV, against 2.1 for predicting none. HSE06's thermodynamic levels in two silicate glasses failed against redox potentials in melts: under 80% of pairs were in order, and changes were worse than predicting none. A melt compensates each charge and these cells don't, and the errors follow the defect's charge, by about 1 eV for each unit.", "warnings": ["Some of these results are doubtful; see the notes after them."], "definitions": "A level is the Fermi level at which two relaxed charges are equal in energy, whatever barrier lies between them. A vertical level keeps the atoms of its first charge, and has no attraction between electron and hole. Each method's edges are its own highest filled and lowest empty levels of the same cell with nothing added. They can be tail states, and they and the film's own traps can lie on the miscoordinated atoms that a fast quench leaves. U is the level at which a charge gains an electron less that at which it loses one. It is given only at sites where every carrier is on or beside the defect, and the spin on the Ca changes in both steps with no bond between anions made or broken, so its mean needn't be the difference of the mean levels. A carrier counts as spread if under about half of it lies in a sphere of 15 atoms' volume. So small a cell can't hold a shallow, hydrogen-like state. A state with no unpaired electron is spin-restricted. Each method has its own state of each charge, which is the lowest that it found, except that one with a spread carrier has to be 0.7 eV lower to count, and one with a carrier trapped elsewhere 0.5 eV. Charges that weren't tried can be lower, as the film itself can trap further carriers. A bond is any contact within 0.45 Å of the covalent radii's sum that no third atom bridges at over 80°. Formation energies have the Fermi level at the method's own valence edge, and exchange atoms with fcc Ca. They leave out what the glass itself gained, where undoing the defect shows a gain. If the Ca held all the change, its formal valence would be the charge. An atom's spin or share is that in its Voronoi cell.", "charges_tried": ["+2", "+1", "0"], "site": "4 of 6", "place_angstrom": [11.08, 3.75, 4.41], "the_host_cells_atoms_by_number_of_bonds_in_r2scan": {"O": {"2": 72}, "Si": {"4": 36}}, "structure_before_relaxing_made_from_the_r2scan_host": {"lattice_angstrom": [[11.41, 0.223, 0.147], [0.223, 12.046, -0.093], [0.147, -0.094, 12.041]], "positions_angstrom": {"O1": [6.45, 6.72, 9.76], "O2": [2.23, 5.91, 9.3], "O3": [4.02, 2.93, 5.45], "O4": [10.4, 8.56, 7.47], "O5": [5.74, 7.65, 3.22], "O6": [7.11, 5.96, 4.76], "O7": [0.32, 7.21, 5.34], "O8": [8.82, 6.35, 10.98], "O9": [1.37, 2.46, 5.57], "O10": [2.19, 7.84, 0.59], "O11": [10.82, 7.59, 9.81], "O12": [8.54, 3.82, 3.38], "O13": [9.56, 9.75, 0.67], "O14": [0.62, 6.13, 2.06], "O15": [2.11, 3.49, 10.1], "O16": [2.99, 0.72, 0.73], "O17": [9.32, 1.79, 11.4], "O18": [7.53, 3.39, 10.34], "O19": [2.1, 5.39, -0.1], "O20": [8.38, 8.29, 9.2], "O21": [4.98, 0.57, 4.84], "O22": [0.73, 9.84, 1.33], "O23": [10.17, 10.09, 9.67], "O24": [11.16, 5.97, 7.54], "O25": [3.62, 11.52, 2.97], "O26": [10.0, 3.88, 6.52], "O27": [7.49, 8.54, 4.92], "O28": [10.43, 8.42, 2.69], "O29": [8.2, 3.86, 0.78], "O30": [3.13, 5.92, 2.19], "O31": [2.86, -0.24, 10.22], "O32": [2.95, 11.1, 7.57], "O33": [11.42, 5.29, 10.76], "O34": [10.65, 7.32, 0.34], "O35": [8.27, 2.16, 5.46], "O36": [7.47, 8.48, 11.68], "O37": [3.11, 10.21, 0.08], "O38": [9.35, 5.94, 2.15], "O39": [6.85, 1.59, 12.06], "O40": [8.44, 2.44, 8.03], "O41": [0.8, 11.22, 8.96], "O42": [5.89, 10.27, 3.75], "O43": [2.76, 7.3, 4.4], "O44": [5.35, 11.64, 11.32], "O45": [9.19, 6.81, 5.99], "O46": [11.1, 11.71, 11.49], "O47": [2.26, 4.69, 4.49], "O48": [6.73, 4.58, 8.16], "O49": [2.59, 4.38, 7.09], "O50": [1.54, 11.88, 5.49], "O51": [7.61, 9.15, 2.22], "O52": [5.39, 0.44, 1.81], "O53": [3.8, 2.08, 2.99], "O54": [6.28, 2.6, 3.87], "O55": [11.81, 1.99, 10.95], "O56": [10.29, 11.2, 2.79], "O57": [11.46, 3.49, 8.66], "O58": [3.84, 10.42, 5.31], "O59": [6.74, 5.4, 2.25], "O60": [1.11, 9.35, 10.81], "O61": [11.14, 1.33, 4.03], "O62": [2.44, 7.03, 6.97], "O63": [10.72, 1.42, 1.46], "O64": [1.68, 9.3, 5.96], "O65": [4.7, 5.42, 4.09], "O66": [1.8, 1.4, 8.53], "O67": [9.22, 4.8, 8.84], "O68": [4.54, 5.96, 8.07], "O69": [8.6, 1.27, 3.06], "O70": [7.46, 11.13, 0.4], "O71": [6.77, 7.05, 7.12], "O72": [10.57, 1.37, 6.57], "Si73": [7.89, 2.45, 3.93], "Si74": [8.23, 4.77, 2.11], "Si75": [3.82, 0.72, 2.11], "Si76": [6.12, 0.23, 0.39], "Si77": [1.97, 6.35, 1.17], "Si78": [8.0, 2.65, 11.69], "Si79": [2.95, 5.78, 7.85], "Si80": [3.76, 11.54, 11.54], "Si81": [0.41, 1.15, 5.37], "Si82": [2.25, 11.88, 8.77], "Si83": [7.95, 3.77, 8.85], "Si84": [1.83, 7.72, 5.65], "Si85": [2.46, 10.69, 6.08], "Si86": [10.61, 7.2, 6.61], "Si87": [1.05, 2.46, 9.49], "Si88": [10.56, 6.99, 1.92], "Si89": [4.66, 11.19, 4.19], "Si90": [10.52, 4.55, 7.9], "Si91": [2.54, 3.59, 5.66], "Si92": [7.95, 9.63, 0.71], "Si93": [9.93, 8.66, 9.0], "Si94": [10.43, 6.55, 10.97], "Si95": [10.15, 0.79, 2.86], "Si96": [11.5, 10.68, 10.33], "Si97": [10.6, 9.87, 1.92], "Si98": [6.05, 6.09, 3.54], "Si99": [10.74, 1.23, 11.89], "Si100": [1.75, 9.32, 0.18], "Si101": [3.17, 5.84, 3.8], "Si102": [6.7, 8.92, 3.54], "Si103": [7.73, 7.46, 10.43], "Si104": [1.66, 4.98, 10.49], "Si105": [4.8, 2.09, 4.31], "Si106": [9.32, 2.41, 6.65], "Si107": [7.63, 7.13, 5.74], "Si108": [6.13, 6.09, 8.27], "Ca109": [11.08, 3.75, 4.41]}}, "gap_in_hse06_ev": 7.47, "gap_in_r2scan_ev": 6.37, "levels": [{"charges": "+2/+1", "above_valence_edge_in_hse06_ev": 5.29, "below_conduction_edge_in_hse06_ev": 2.18, "above_valence_edge_in_r2scan_ev": 4.32}, {"charges": "+1/0", "above_valence_edge_in_hse06_ev": 4.48, "below_conduction_edge_in_hse06_ev": 2.99, "above_valence_edge_in_r2scan_ev": 3.71}, {"charges": "+2/0", "above_valence_edge_in_hse06_ev": 4.89, "below_conduction_edge_in_hse06_ev": 2.58, "above_valence_edge_in_r2scan_ev": 4.02}], "vertical_levels": [{"from_charge": "+2", "to_charge": "+1", "above_valence_edge_in_hse06_ev": 6.37, "below_conduction_edge_in_hse06_ev": 1.1}, {"from_charge": "+1", "to_charge": "+2", "above_valence_edge_in_hse06_ev": 2.51, "below_conduction_edge_in_hse06_ev": 4.96}, {"from_charge": "+1", "to_charge": "0", "above_valence_edge_in_hse06_ev": 7.01, "below_conduction_edge_in_hse06_ev": 0.46}, {"from_charge": "0", "to_charge": "+1", "above_valence_edge_in_hse06_ev": 2.4, "below_conduction_edge_in_hse06_ev": 5.08}], "u_by_charge_in_hse06_ev": {"+1": -0.81}, "states_in_hse06": [{"charge": "+2", "unpaired_electrons": 0, "lowest_of_the_charges_tried_at_fermi_levels": "below 4.89 eV", "formation_energy_in_r2scan_ev": -8.38, "correction_included_in_hse06_ev": 2.01, "bonds_of_the_added_Ca": "O at 2.42, O at 2.55, O at 2.60, O at 2.62, O at 2.81, O at 2.85, O at 2.86 Å", "unpaired_electrons_tried_in_either_method": [0], "starts": {"HSE06": 1, "r²SCAN": 11}, "largest_force_ev_per_angstrom": 0.006, "relaxed_positions_of_atoms_that_moved_over_0.15_angstrom": {"O4": [10.21, 8.53, 7.45], "O20": [8.29, 8.4, 9.28], "O33": [11.41, 5.34, 10.62], "O38": [9.43, 5.89, 2.36], "O45": [9.27, 6.65, 5.83], "O71": [6.94, 7.0, 7.18], "Ca109": [10.71, 4.96, 4.44]}}, {"charge": "+1", "unpaired_electrons": 1, "carriers": "on or beside the defect", "formation_energy_in_r2scan_ev": -4.06, "correction_included_in_hse06_ev": 0.66, "bonds_of_the_added_Ca": "O at 2.52, O at 2.54, O at 2.60, O at 2.68, O at 2.84 Å", "atoms_with_most_spin": [{"atom": "Si88", "spin": 0.39, "from_the_added_atom_angstrom": 2.9, "bonds": "O at 1.67, O at 1.68, O at 1.70, O at 1.72 Å"}, {"atom": "Ca109", "spin": 0.25}, {"atom": "O38", "spin": 0.12, "from_the_added_atom_angstrom": 3.3, "bonds": "Si at 1.60, Si at 1.70 Å"}], "unpaired_electrons_tried_in_either_method": [1], "starts": {"HSE06": 2, "r²SCAN": 19}, "largest_force_ev_per_angstrom": 0.028, "relaxed_positions_of_atoms_that_moved_over_0.15_angstrom": {"O4": [10.27, 8.52, 7.56], "O5": [5.71, 7.67, 3.42], "O7": [0.29, 7.11, 5.46], "O10": [2.03, 7.83, 0.64], "O11": [10.79, 7.68, 9.95], "O14": [0.58, 5.94, 2.11], "O17": [9.48, 2.13, 11.43], "O20": [8.32, 8.32, 9.35], "O25": [3.82, 11.46, 2.88], "O27": [7.58, 8.47, 5.02], "O29": [7.74, 3.68, 0.83], "O34": [10.7, 7.26, 0.48], "O36": [7.44, 8.31, 11.83], "O38": [9.15, 5.85, 1.77], "O39": [7.06, 1.26, 11.73], "O42": [6.02, 10.28, 3.91], "O44": [5.36, 11.47, 11.31], "O45": [9.25, 6.65, 5.99], "O46": [10.93, 11.8, 11.45], "O51": [7.65, 9.02, 2.34], "O52": [5.48, 0.63, 1.68], "O55": [11.96, 1.95, 11.01], "O59": [6.58, 5.39, 2.35], "O65": [4.6, 5.47, 4.2], "O70": [7.36, 10.94, 0.53], "O71": [6.89, 7.02, 7.22], "Si74": [8.02, 4.74, 2.02], "Si76": [6.15, 0.1, 0.31], "Si86": [10.57, 7.17, 6.76], "Si88": [10.45, 6.89, 2.09], "Si92": [7.93, 9.48, 0.82], "Ca109": [11.03, 5.15, 4.35]}}, {"charge": "0", "unpaired_electrons": 0, "carriers": "on or beside the defect", "lowest_of_the_charges_tried_at_fermi_levels": "above 4.89 eV", "formation_energy_in_r2scan_ev": -0.35, "bonds_of_the_added_Ca": "O at 2.18, O at 2.38, O at 2.46 Å", "unpaired_electrons_tried_in_either_method": [0, 2], "starts": {"HSE06": 1, "r²SCAN": 33}, "largest_force_ev_per_angstrom": 0.036, "relaxed_positions_of_atoms_that_moved_over_0.15_angstrom": {"O4": [10.5, 8.45, 7.71], "O7": [0.34, 7.14, 5.51], "O8": [8.83, 6.21, 11.04], "O9": [1.3, 2.61, 5.55], "O10": [1.95, 7.96, 0.56], "O11": [10.78, 7.68, 10.23], "O13": [9.65, 9.91, 0.87], "O16": [3.11, 0.66, 0.5], "O17": [9.48, 2.28, 11.39], "O18": [7.34, 3.27, 10.3], "O19": [2.34, 5.55, -0.16], "O22": [0.85, 10.23, 1.21], "O24": [11.15, 5.89, 7.69], "O25": [3.98, 11.45, 2.63], "O27": [7.52, 8.49, 5.09], "O28": [10.98, 8.71, 2.83], "O29": [7.34, 3.26, 0.9], "O30": [3.22, 6.19, 2.16], "O31": [2.99, -0.36, 10.01], "O32": [2.8, 11.24, 7.35], "O33": [11.51, 5.41, 11.03], "O34": [10.35, 7.36, 0.74], "O36": [7.65, 8.35, 11.85], "O37": [3.18, 10.13, -0.09], "O38": [9.48, 4.79, 1.29], "O39": [7.3, 0.95, 11.46], "O41": [0.76, 11.42, 8.95], "O42": [6.02, 10.23, 3.83], "O44": [5.45, 11.39, 11.18], "O45": [9.2, 6.76, 6.17], "O46": [10.87, 11.91, 11.39], "O47": [2.28, 4.71, 4.31], "O49": [2.62, 4.56, 6.95], "O50": [1.46, 11.98, 5.23], "O51": [7.86, 8.98, 2.44], "O52": [5.54, 0.81, 1.43], "O55": [11.99, 2.01, 11.06], "O56": [10.52, 11.37, 2.93], "O58": [3.7, 10.48, 5.04], "O60": [1.05, 9.58, 10.76], "O61": [11.06, 1.73, 3.98], "O62": [2.51, 7.22, 7.03], "O63": [10.67, 1.57, 1.47], "O64": [1.59, 9.37, 5.83], "O66": [1.92, 1.5, 8.59], "O67": [9.14, 4.68, 8.9], "O70": [7.29, 10.85, 0.71], "Si74": [8.06, 4.39, 1.83], "Si75": [3.99, 0.76, 1.86], "Si76": [6.24, 0.01, 0.21], "Si78": [7.89, 2.44, 11.56], "Si80": [3.85, 11.44, 11.36], "Si81": [0.36, 1.29, 5.31], "Si85": [2.36, 10.78, 5.87], "Si86": [10.63, 7.14, 6.79], "Si88": [10.57, 7.13, 2.4], "Si89": [4.73, 11.16, 4.04], "Si92": [8.09, 9.48, 0.92], "Si93": [9.97, 8.62, 9.22], "Si94": [10.39, 6.56, 11.35], "Si96": [11.41, 10.87, 10.29], "Si97": [10.83, 10.07, 2.0], "Si99": [10.74, 1.42, 11.87], "Si100": [1.72, 9.47, 0.1], "Si102": [6.82, 8.86, 3.67], "Si103": [7.79, 7.36, 10.55], "Ca109": [10.82, 4.44, 2.97]}}], "notes_on_the_results": {"warnings": ["HSE06 often shares a hole between two O in silica, as at five of our six sites of Al there, where spin resonance finds it on one."]}}